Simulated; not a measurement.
{"formula": "PuTa2O7", "space_group": "C2/m", "property": "orbital make-up of the electronic states", "method": {"name": "r²SCAN+U (U = 1 eV on Pu), with Löwdin's projections of the states", "program": "dft", "known_error": "We haven't tested it with a U on an f shell, and without a U another choice of orbitals often changes a share by 10 to 60% of itself, and typically moves a centre by 0.1 eV, or by 0.3 for an early metal's d and 0.7 for a metal's p."}, "notes": ["The DFT code projects the states on free atoms' orbitals, made orthogonal by Löwdin's method, and our own script averages over energy, so counts and shares are approximate.", "A shell's centre is the mean energy of the middle 80% of its filled states, over all its element's atoms, and its marks are the means around their 10% and 90% points. Its count includes its share of the bonds, so a formally empty shell has one too.", "What a shell has below the lowest energy that is counted, as in the 2s bands of N, O and F, is left out, so its count can be short.", "Energies are from the valence-band top, and states are counted down to −12 eV. A shell may have gaps between its marks, so its centre is a mean and needn't be a level. Weight in a distant band can pull a mark far out, and the centre too.", "The U lowers the filled states of the shell that it acts on and raises the empty ones, so these figures depend on its size.", "In reality the 5f states of Pu are much changed by spin–orbit coupling and by correlation, which are left out, so their figures are only a rough guide.", "The shares of the highest filled and the lowest empty state are means over any states that are degenerate with them. Those within 0.3 eV can differ, since a flatter band nearby can outweigh that state.", "The rest of the states lies in shells that aren't named, such as most elements' outer s, or in no orbital, as between the atoms. Most metals' empty p shells aren't projected on, so their neighbours' counts and shares take in part of that weight.", "The d shell of Pu is wide enough to take in part of the neighbours' states, so its weight in the filled states can be too high.", "These states are calculated without spin–orbit coupling, which would split Ta 5d.", "The remaining notes are on the crystal's structure and ground state.", "r²SCAN+U can choose the wrong magnetic order, or give one to a crystal that really has none."], "caution": "The crystal's structure or ground state is in some doubt; see the notes after the results.", "structure": {"cell": {"a": 15.534, "b": 3.842, "c": 8.155, "beta": 96.5}, "sites": [["Pu", "4i", 0.1937, 0, 0.1694], ["Ta", "4i", 0.3919, 0, 0.5287], ["Ta", "4i", 0.4274, 0, 0.1293], ["O", "4i", 0.0923, 0, 0.8924], ["O", "4i", 0.1078, 0, 0.4179], ["O", "4i", 0.2993, 0, 0.6681], ["O", "4i", 0.3022, 0, 0.9929], ["O", "4i", 0.3317, 0, 0.3103], ["O", "4i", 0.444, 0, 0.8869], ["O", "4i", 0.4847, 0, 0.3597]], "relaxed_in": "r²SCAN+U (U = 1 eV on Pu)", "starting_structure": "a guess, made by putting other elements into another crystal's structure, and relaxing or resizing it with learned potentials"}, "values": {"filled_shells": {"Pu 6d": {"electrons_per_atom": 1.2, "centre_eV": -3.5, "lower_mark_eV": -5.2, "upper_mark_eV": -1.4}, "Pu 5f": {"electrons_per_atom": 4.7, "centre_eV": -1.25, "lower_mark_eV": -3.0, "upper_mark_eV": -0.5}, "Ta 5d": {"electrons_per_atom": 2.3, "centre_eV": -4.16, "lower_mark_eV": -5.7, "upper_mark_eV": -1.9}, "O 2p": {"electrons_per_atom": 4.8, "centre_eV": -2.67, "lower_mark_eV": -5.2, "upper_mark_eV": -0.8}}, "shares_within_0.3_eV_of_the_valence_band_top_percent": {"O 2p": 81, "Pu 5f": 14, "Ta 5d": 2, "Pu 6d": 1, "the rest": 3}, "shares_within_0.3_eV_of_the_conduction_band_bottom_percent": {"Pu 5f": 89, "O 2p": 7, "Ta 5d": 2, "the rest": 2}, "shares_of_the_highest_filled_state_percent": {"O 2p": 86, "Pu 5f": 10, "Ta 5d": 1, "the rest": 2}, "shares_of_the_lowest_empty_state_percent": {"Pu 5f": 93, "Ta 5d": 3, "O 2p": 2, "Pu 6d": 1, "the rest": 1}, "other_spins_edge_below_the_valence_band_top_eV": 0.08, "other_spins_edge_above_the_conduction_band_bottom_eV": 1.02, "top_and_bottom_have_opposite_spins": false}, "ground_state": {"method": "r²SCAN+U", "program": "dft", "energy_above_hull_meV_per_atom": 0, "magnetic_order": "ferromagnetic", "kind_of_order_is_decided_in_this_method": false}, "notes_on_the_results": {"notes": ["The remaining notes are on the crystal's structure and ground state.", "The ground state's moments on plutonium are the spins alone, without the orbital moments that spin–orbit coupling brings. The real moments on plutonium, and their order, may be quite different, or they may vanish.", "The magnetic order is undecided, since the lowest states are too close to rank with confidence.", "The gap depends on the order: in r²SCAN+U and on the same k-points, another state, with opposed spins and no net moment, has a gap that is 0.05 eV wider.", "The electrons with a U may settle in several states, and this is the lowest that a search found in this cell."]}, "run_times": {"this_property": ["r²SCAN+U single point with density of states (20 atoms, 147 k-points, 1,575-point k-mesh for the density of states, spin-polarised): 6.8 min on 16 vCPUs (Intel Xeon)."]}}